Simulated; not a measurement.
{"formula": "C6H5FN2O", "space_group": "P2_1/c", "property": "relaxed structure and formation energy", "method": {"name": "r²SCAN+rVV10", "program": "dft", "known_error": "On molecular and organic crystals with hydrogen in our tests, none with a Hubbard U, it put 14 formation energies 0.1 eV per atom below their measured enthalpies, and made volumes 5% too small, on average. Its competing phases and elements may have used any of our builds. Put on one zero, their energies agreed within 0.13 meV per atom in nine of ten, but about one magnetic run in fifty ended in another state."}, "notes": ["The hull is built from a list of measured and predicted phases of these elements, in the same method. Most of those were relaxed by a learned potential and then loosely by DFT, which in a few left the potential's cell as it was.", "The formation energy leaves out zero-point energy, which matters with so much hydrogen.", "The cohesive energy is relative to free atoms, and not to free molecules.", "An organic compound can lie far above the hull and still keep, since its bonds change only over high barriers.", "The groups are judged by their atoms' distances, and leave out bonds to metals.", "A label such as C1 counts that element's sites, in the structure's order.", "The formation energy is relative to graphite, H₂ molecules, O₂ molecules, N₂ molecules and F₂ molecules.", "Our list of phases has no other structure of this formula, so none was compared.", "In a crystal of molecules, the gap in r²SCAN+rVV10 was typically 35 to 45% narrower than by G₀W₀ in our tests."], "values": {"formation_energy_eV_per_atom": -0.185, "energy_above_hull_meV_per_atom": 389, "cohesive_energy_eV_per_atom": 4.94, "band_gap_eV": 2.9, "gap_is_direct": true, "least_direct_gap_eV": 2.9, "density_g_per_cm3": 1.6, "volume_Å3_per_atom": 9.69, "magnetic_order": "none", "covalent_groups_of_non_metals_per_formula_unit": {"C6H5FN2O": 1}, "dimensions_of_bonding": 0, "is_polar": false, "nearest_neighbours_Å": {"H–O": 1.0, "C–H": 1.08, "C–N": 1.28, "C–F": 1.35}, "neighbours": {"C1": "1 H at 1.09 Å, 1 N at 1.28 Å and 1 C at 1.46 Å (N–C–C 119°)", "C2": "1 N at 1.35 Å and 2 C at 1.40 and 1.46 Å", "C3, C5 and C6": "1 H at 1.08 Å and 2 C at 1.38 to 1.40 Å (C–C–C 116 to 120°)", "C4": "1 N at 1.31 Å, 1 F at 1.35 Å and 1 C at 1.38 Å", "H1, H2, H4 and H5": "1 C at 1.08 to 1.09 Å", "H3": "1 O at 1.00 Å, facing 1 N at 1.77 Å (O–H···N 177°)", "O": "1 H at 1.00 Å and 1 N at 1.37 Å", "N1": "1 C at 1.28 Å and 1 O at 1.37 Å (C–N–O 113°)", "N2": "2 C at 1.31 and 1.35 Å (118° apart)", "F": "1 C at 1.35 Å"}, "lowest_mixture_of_other_formulas": [{"formula": "NH4F", "space_group": "P-43m", "share_of_atoms": 0.4, "formation_energy_eV_per_atom": -0.962, "structure_is_from": "our own calculations"}, {"formula": "C", "share_of_atoms": 0.333}, {"formula": "C3H3O3N3", "space_group": "C2/c", "share_of_atoms": 0.267, "formation_energy_eV_per_atom": -0.711, "structure_is_from": "the Materials Project"}], "energy_above_that_mixture_meV_per_atom": 389}, "measured": ["Measured at an unlisted temperature: a = 8.006 Å, b = 8.525 Å, c = 9.260 Å and β = 92.00° (Zhou et al., Acta Crystallographica E, 2006; COD 2210428). The relaxed volume is 7.9% smaller. In the measured cell, the relaxed fractional coordinates put every atom but H within 0.07 Å of its measured place, and every H within 0.22 Å. A measured place of H is often rough, above all where it was found with X-rays, which hardly see H and put it too near the atom that it is bonded to.", "Measured: volume 10.53 Å³/atom (293 K, diffraction)."], "structure": {"cell": {"a": 7.747, "b": 8.455, "c": 8.88, "beta": 89.44}, "sites": [["C", "4e", 0.008, 0.2319, 0.3242], ["C", "4e", 0.1458, 0.2492, 0.4333], ["C", "4e", 0.2057, 0.1045, 0.9836], ["C", "4e", 0.3373, 0.122, 0.5834], ["C", "4e", 0.3384, 0.1007, 0.0872], ["C", "4e", 0.4092, 0.241, 0.1397], ["H", "4e", 0.0422, 0.6137, 0.1972], ["H", "4e", 0.1487, -0.0036, 0.9419], ["H", "4e", 0.1874, 0.5755, 0.9003], ["H", "4e", 0.3859, -0.0115, 0.1286], ["H", "4e", 0.5139, 0.2449, 0.2191], ["O", "4e", 0.172, 0.6787, 0.8475], ["N", "4e", 0.0437, 0.6457, 0.7468], ["N", "4e", 0.2136, 0.1124, 0.4844], ["F", "4e", 0.3967, 0.5183, 0.1323]], "relaxed_in": "r²SCAN+rVV10", "before_relaxation": {"source": "a measured one from the Crystallography Open Database", "space_group": "P2_1/c", "cell": {"a": 8.006, "b": 8.525, "c": 9.26, "beta": 92}, "sites": [["C", "4e", 0.0128, 0.2321, 0.3239], ["C", "4e", 0.1486, 0.2495, 0.434], ["C", "4e", 0.2067, 0.1068, 0.9821], ["C", "4e", 0.3359, 0.1257, 0.5818], ["C", "4e", 0.3366, 0.1027, 0.0848], ["C", "4e", 0.4038, 0.2395, 0.1368], ["H", "4e", 0.035, 0.6344, 0.1943], ["H", "4e", 0.1596, 0.0144, 0.9462], ["H", "4e", 0.18, 0.5863, 0.9111], ["H", "4e", 0.378, 0.007, 0.1183], ["H", "4e", 0.491, 0.2406, 0.2058], ["O", "4e", 0.168, 0.6849, 0.8448], ["N", "4e", 0.038, 0.6489, 0.7455], ["N", "4e", 0.2137, 0.1128, 0.4842], ["F", "4e", 0.3952, 0.5145, 0.1302]]}}, "notes_on_the_results": {"notes": ["DFT reaches this structure both by itself and after a learned potential has taken the relaxation's first steps. No distortion of lower symmetry was looked for, except any that an order of spins or orbitals brings, so the crystal may be unstable against one.", "Its volume ends 8% smaller than in the measured structure from which it began. The calculation leaves out thermal and zero-point expansion.", "The strongest bonds, judged by their lengths, form separate C₆H₅ON₂F groups, and the shortest contact between those is H–N at 1.77 Å. Between atoms other than H it is O–N at 2.77 Å.", "The NH₄F in the mixture lies 11 meV per atom below a measured form, which is in space group P6_3mc (COD 2107259).", "The relaxed crystal is itself among the listed phases, and the Materials Project or the COD lists a sample in its space group.", "No moments survive from a start with parallel spins.", "The band gap is direct, at Γ."]}, "run_times": {"relaxation_and_ground_state": ["The learned potential PET-MAD, first guess at the structure, which DFT may not use (60 atoms): 51 s on 4 vCPUs (AMD EPYC).", "r²SCAN+rVV10 single point, 2 runs (60 atoms, 3×3×3 k-mesh, spin-polarised): 9 to 38 s each on 16 vCPUs.", "r²SCAN+rVV10 relaxation, 4 runs (60 atoms): from 14 s (12 k-points, 11 steps) to 47 s (3×3×3 k-mesh, 17 steps) on 16 vCPUs, summing to 1.7 min.", "r²SCAN+rVV10 single point with band energies, 2 runs (60 atoms, 3×3×3 k-mesh): 12 s (bands at 5 k-points) and 26 s (bands at 50 k-points) on 16 vCPUs.", "Together these used 53 vCPU-minutes."]}}